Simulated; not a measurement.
{"formula": "Ba3Ca2Si2N6", "space_group": "C2/c", "property": "doping limits", "method": {"name": "r²SCAN supercells of the charged native defects, at one k-point, corrected for their size, and set against HSE06's band edges", "program": "VASP 6.6.1, with our DFT code for the band edges and the permittivity, and pydefect 0.10.1 for the correction", "known_error": "Where two crystals' limits differed by 0.75 eV or more, the one with the lower value had reached the higher measured carrier density in 26 of 26 p-type pairs, mostly against three oxides, and 36 of 47 n-type ones, and in wide gaps the limits can be too hopeful by 0.7 eV or more."}, "notes": ["A limit is the Fermi level at which the first of these native defects costs nothing, and says nothing of whether a dopant dissolves or is shallow.", "The remaining notes are on the crystal's structure and ground state.", "The gap in r²SCAN is typically 20 to 30% too narrow, by our tests."], "caution": "Some of these results are doubtful; see the notes after them.", "structure": {"cell": {"a": 10.06, "b": 6.833, "c": 13.288, "beta": 101.51}, "sites": [["Ba", "4e", 0, 0.0964, 0.25], ["Ba", "8f", 0.0599, 0.2373, 0.9923], ["Ca", "8f", 0.152, 0.4406, 0.7174], ["Si", "8f", 0.221, 0.3511, 0.4205], ["N", "8f", 0.0637, 0.4535, 0.3707], ["N", "8f", 0.1671, 0.1036, 0.6613], ["N", "8f", 0.2126, 0.0908, 0.4461]], "relaxed_in": "r²SCAN", "starting_structure": "a calculated one from the Materials Project"}, "values": {"host_band_gap_eV": 2.63, "p_type_limit_above_valence_band_eV": 0.35, "n_type_limit_below_conduction_band_eV": -0.2, "growth_for_these_limits": "the best for each doping"}, "ground_state": {"method": "r²SCAN", "program": "our DFT code", "energy_above_hull_meV_per_atom": 0, "magnetic_order": "none"}, "notes_on_the_results": {"notes": ["The limits are from vacancies of Ba, Ca, Si and N; the vacancy of a whole Si₂N₆ ion; interstitial Ba, Ca, Si and N; the antisites N on Ba, N on Ca, N on Si, Ba on N, Ca on N, Si on N and Si on Ca. Net charges are in brackets, with any spin. With its electrons paired, each is taken at its usual charges, or, if it has none, at growing charges of both signs, up to one that is too great for it, and beyond 4 only as far as its ions' full charges lead. Unpaired electrons are tried where one of those states has a level for them. A listed state needn't be the defect's stable one anywhere in the gap, and at a high charge may include carriers that the host traps beside it. No molecular ion was calculated as an interstitial. The supercell has 78 atoms, and its images lie 10.1 Å apart. There, at one mean-value k-point, away from Γ, VASP relaxed 216 defect structures with PBEsol, and then, with r²SCAN, each defect's best at each charge that it held. A relaxation stops, often at its first step in the second functional, once it is predicted to gain under 4 meV more in the first or 8 meV in the second, and that gain is counted. One that runs out of steps may have up to 50 meV left. The size correction (after Kumagai and Oba) uses a static permittivity of 16.4 to 19.9 by axis.", "Aligned by the mean electrostatic potential, HSE06's valence-band top lies 0.53 eV below r²SCAN's, and its conduction-band bottom 0.14 eV above r²SCAN's, whose gap is 1.97 eV with the supercell's settings. The chemical potentials are bounded by the crystal's competing phases, calculated in our DFT code with r²SCAN at 0 K, and by N₂ at 1000 K and 1 bar, with free energies from CODATA and the NIST-JANAF tables. Any lower form of its own formula is ignored.", "p-type limit: 0.35 eV, counted from the valence-band top into the gap. With the Fermi level there, the N vacancy (3+) costs nothing. This is in the growth that favours p-type doping most, with chemical potentials, counted from the elements at 0 K, of −0.62 eV for Ba, −1.14 eV for Ca, −2.81 eV for Si and −1.03 eV for N, in equilibrium with N₂ gas at 1000 K and 1 bar, solid BaSiN₂ from the Materials Project and solid Ca₅Si₂N₆ from the Materials Project.", "In that growth, with the Fermi level at the valence-band top, the formation energies, in the order in which the donors would pin it, are −1.04 eV for the N vacancy (3+), −0.65 eV for the N vacancy (2+, spin 1/2), −1.52 eV for the Si₂N₆ vacancy (7+, spin 1/2), −1.26 eV for the Si₂N₆ vacancy (6+), −0.43 eV for the Si₂N₆ vacancy (5+, spin 1/2), −0.40 eV for Ca on N (5+), −0.24 eV for Ca on N (4+, spin 1/2), −0.24 eV for the Si₂N₆ vacancy (8+, spin 1), −0.06 eV for interstitial Ca (2+), −0.05 eV for Ba on N (5+), 0.07 eV for Si on Ca (2+), 0.26 eV for Ba on N (4+, spin 1/2), 0.44 eV for Ca on N (3+), 0.26 eV for the N vacancy (+), 0.99 eV for Ba on N (3+), 1.38 eV for interstitial Si (4+), 2.97 eV for Si on N (6+, spin 1/2), 3.59 eV for Si on N (7+), 1.62 eV for interstitial N (3+), 1.11 eV for interstitial Ba (2+), 3.19 eV for Si on N (5+), 3.15 eV for Si on N (4+, spin 1/2), 2.53 eV for interstitial Si (3+, spin 1/2), 1.92 eV for interstitial N (2+, spin 1/2), 3.06 eV for Si on N (3+), 2.34 eV for Ca on N (2+, spin 1/2), 2.77 eV for Ba on N (2+, spin 1/2), 1.67 eV for interstitial N (+, spin 1), 4.29 eV for Si on N (2+, spin 1/2), 4.62 eV for N on Si (2+, spin 1/2), 3.45 eV for interstitial Ba (+, spin 1/2), 4.22 eV for N on Ca (+), 4.54 eV for N on Ba (+), 4.59 eV for Ca on N (+, spin 1), 4.87 eV for N on Si (+), 5.14 eV for Si on N (+) and 5.40 eV for Ba on N (+). Where a defect costs more at a greater charge, by these energies it never takes that charge with the Fermi level in the gap. For a lower form of Si on N (7+) there is only a rough estimate from PBEsol, by which it would pin the Fermi level later. Around the N vacancy (3+), its nearest Si (at first 1.74 Å away) moves about 0.4 Å outwards.", "n-type limit: −0.20 eV, counted from the conduction-band bottom into the gap, and so inside the band. Only with the Fermi level there would the Ba vacancy (2−) cost nothing. In a gap this wide, the error in that edge leaves it open whether n-type doping is hindered. This is in the growth that favours n-type doping most, with chemical potentials, counted from the elements at 0 K, of 0.00 eV for Ba, −0.53 eV for Ca, −1.57 eV for Si and −1.96 eV for N, in equilibrium with elemental Ba, solid BaSiN₂ from the Materials Project and solid Ca₅Si₂N₆ from the Materials Project.", "In that growth, with the Fermi level at the conduction-band bottom, the formation energies, in the order in which the acceptors would pin it, are 0.41 eV for the Ba vacancy (2−), 0.91 eV for the Ca vacancy (2−), 1.57 eV for interstitial N (3−), 3.26 eV for N on Ba (5−), 3.38 eV for N on Ca (5−), 3.33 eV for N on Ba (4−, spin 1/2), 3.36 eV for the Si vacancy (4−), 3.43 eV for N on Ca (4−, spin 1/2), 3.13 eV for N on Ba (3−), 2.36 eV for interstitial N (2−, spin 1/2), 4.00 eV for N on Ca (3−), 4.00 eV for the Si vacancy (3−, spin 1/2), 1.61 eV for the N vacancy (−), 3.40 eV for N on Ba (2−, spin 1/2), 6.07 eV for N on Si (3−), 2.18 eV for interstitial N (−), 4.38 eV for N on Ca (2−, spin 1/2), 7.54 eV for Ba on N (3−), 2.61 eV for the Ca vacancy (−, spin 1/2), 2.79 eV for the Ba vacancy (−, spin 1/2), 5.67 eV for N on Si (2−, spin 1/2), 2.91 eV for Si on N (−), 7.05 eV for Ba on N (2−, spin 1/2), 4.42 eV for N on Ba (−, spin 1), 5.39 eV for N on Ca (−, spin 1), 5.77 eV for N on Si (−), 5.94 eV for Ca on N (−) and 6.89 eV for Ba on N (−). Where a defect costs more at a greater charge, by these energies it never takes that charge with the Fermi level in the gap. Around the Ba vacancy (2−), its 5 nearest N (at first 2.67 to 3.17 Å away) move about 0.1 Å outwards.", "HSE06 often falls short in a gap this wide. DD-RSH-CAM, a hybrid whose exact exchange follows the crystal's screening in r²SCAN, puts the band edges 3.1 eV apart, by our DFT code and without spin–orbit coupling. With its edges in place of HSE06's, the same defects would give an n-type limit of −0.02 eV. In our tests on four oxides and nitrides, published n-type limits lay within about 0.2 eV of DD-RSH-CAM's, and three p-type ones between the two hybrids'.", "The Si₂N₆ vacancy (10+), the Si₂N₆ vacancy (9+), N on Ba (3+), N on Ba (2+), N on Ca (3+), N on Ca (2+) and N on Si (3+) are left out, since each doesn't hold that charge here, and takes electrons from the valence band or from distant atoms. The N vacancy (3−), the N vacancy (2−), N on Si (5−), N on Si (4−), Ca on N (3−), Ca on N (2−), Si on N (3−) and Si on N (2−) are left out, since each doesn't hold that charge here, and gives electrons to the conduction band or to distant atoms. Whether a defect holds a charge was tested only in PBEsol or r²SCAN, so a state that is left out might be held with the Fermi level between r²SCAN's band edge and HSE06's. Both limits lie beyond r²SCAN's own band edges, so such a state could pin the Fermi level sooner. A hole or an electron in a wide orbital that is made of a band's own states is taken to move with that band's edge from r²SCAN to HSE06. The formation energies above include that change, which is 0.53 eV for the Si₂N₆ vacancy (8+, spin 1), 0.14 eV for interstitial Ba (+, spin 1/2), 0.53 eV for the Ba vacancy (−, spin 1/2), 0.27 eV for Ba on N (−) and 0.27 eV for Ca on N (−)."]}, "run_times": {"this_property": ["Our DFT code, r²SCAN single point (26 atoms, 24 k-points): 15 s on 4 vCPUs (AMD EPYC).", "Our DFT code, HSE06 single point with band energies (26 atoms, 30 k-points, bands at 2 k-points): 3.7 min on 16 vCPUs (AMD EPYC).", "Our DFT code, r²SCAN single point with band energies (26 atoms, 42 k-points, bands at 4 k-points): 9 s on 16 vCPUs (AMD EPYC).", "Our DFT code, r²SCAN DFPT Γ-point phonons, permittivity and Born charges with their ground state (26 atoms, 36 k-points, further k-points of its own for the field's response): 2.3 min on 16 vCPUs (AMD EPYC).", "pydefect, finite-size charge corrections, 291 runs: 2 to 4 s each on 4 vCPUs, summing to 11 min.", "Our DFT code, r²SCAN DFPT permittivity and Born charges with their ground state (26 atoms, 36 k-points, further k-points of its own for the field's response): 27 s on 16 vCPUs (AMD EPYC).", "Our DFT code, RPA@r²SCAN dielectric matrix at one q-point with its ground state (26 atoms, 3 k-points, 1,867 empty bands, 150 eV screening cutoff): 79 s on 16 vCPUs (AMD EPYC).", "Our DFT code, DD-RSH-CAM single point (26 atoms, 30 k-points): 4.9 min on 16 vCPUs (AMD EPYC).", "Our DFT code, DD-RSH-CAM's screened stand-in single point with band energies (26 atoms, 30 k-points, bands at 2 k-points): 6.1 min on 16 vCPUs (AMD EPYC).", "Its runs, timed or not, include those on the perfect crystal, and any on an element, but not those behind its hull of competing phases."]}}